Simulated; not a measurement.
{"formula": "BaTm2CuO5", "space_group": "Pnma", "property": "a calculation that gave no result", "of": "the electronic and static permittivities, Born charges and optical vibrations at Γ", "method": {"name": "the dielectric response, starting from the crystal as relaxed in r²SCANh", "program": "Our DFT code and perhaps 0.2.0", "in_general": "Perturbation theory gives the electronic permittivity and, except in most magnets, the Born charges. Where it can't take the ground state's functional, another stands in. Harmonic vibrations give the ions' part. Against measurements, r²SCAN's electronic permittivity was typically 5% off (HSE06's 2%), at worst 31% high or 66% low, and the top frequency 3%. Across 120 crystals, r²SCAN's static permittivity was typically 4% off below 20, and 21% above. Our DFT code gives the electrons' response and force constants. A repeat uses VASP. Our own scripts take slopes where runs give only forces or Berry phases, impose symmetry and sum rules, find the modes, and apply Gonze and Lee's formulas.", "caveats": ["Our PAW files hold the 4f electrons of Tm in the core, as those of a trivalent ion, so its 4f moments and levels are left out unless a method treats that shell by name."]}, "notes": ["Its times may leave out other runs that it had begun."], "structure": {"cell": {"a": 11.979, "b": 5.582, "c": 7.029}, "sites": [["Ba", "4c", 0.0956, 0.25, 0.0702], ["Tm", "4c", 0.2121, 0.25, 0.6166], ["Tm", "4c", 0.426, 0.25, 0.8978], ["Cu", "4c", 0.3393, 0.25, 0.285], ["O", "4c", 0.3984, 0.25, 0.5853], ["O", "8d", 0.0678, 0.5049, 0.6626], ["O", "8d", 0.2277, 0.003, 0.3588]], "relaxed_in": "r²SCANh", "starting_structure": "a calculated one from the Materials Project"}, "notes_on_the_results": {"notes": ["It was stopped before it finished."]}, "run_times": {"this_calculation": ["Our DFT code, r²SCAN single point, 2 runs (72 atoms, spin-polarised): 38 s (12 k-points) and 49 s (48 k-points) on 16 vCPUs (AMD EPYC).", "Our DFT code, r²SCAN relaxation (72 atoms, 12 k-points, spin-polarised, 5 steps): 72 s on 16 vCPUs (AMD EPYC).", "Our DFT code, r²SCAN single point with band energies, 3 runs (72 atoms, 48 k-points, spin-polarised): from 2.0 min (bands at 54 k-points) to 6.8 min (bands at 24 k-points) on 16 vCPUs, summing to 11 min.", "Our DFT code, r²SCAN finite-difference Γ-point phonons with their ground state, unfinished (72 atoms, 16 k-points, spin-polarised): 5.3 h on 16 vCPUs (AMD EPYC).", "Together these used 89 vCPU-hours."]}}